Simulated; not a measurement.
{"formula": "Tl2InTiBr6", "space_group": "P-1", "property": "relaxed structure and formation energy", "method": {"name": "r²SCAN+U+rVV10 (U = 1.4 eV on Ti)", "program": "our DFT code", "known_error": "On oxides and halides with a U in our tests, it missed measured formation enthalpies by 0.03 eV per atom and volumes by 2% on average. Its competing phases and elements may have used any of our builds. Put on one zero, their energies agreed within 0.13 meV per atom in nine of ten, but about one magnetic run in fifty ended in another state."}, "notes": ["The values with spin–orbit coupling rest on a further run, with no atom moved and the spins started along c. All the others leave it out. In our tests on six compounds, our DFT code and VASP differed by 0.01 eV per atom on average in the coupling's effect on the formation energy.", "The hull is built from a list of measured and predicted phases of these elements, in the same method. Most of those were relaxed by a learned potential and then loosely by DFT, which in a few left the potential's cell as it was.", "The energies of the metals with a U, and of O₂, F₂ and Cl₂, each have a shift that is fitted to measured formation enthalpies.", "A label such as Br1 counts that element's sites, in the structure's order.", "The formation energy is relative to hcp Tl, fcc In, Ti's fitted energy and solid Br₂.", "Our list of phases has no other structure of this formula, so none was compared.", "In our tests on five chlorides and bromides, the gap in r²SCAN with a U was up to 1.5 eV too narrow.", "r²SCAN+U+rVV10 can choose the wrong magnetic order, or give one to a crystal that really has none.", "A U can give moments to a compound with one d electron that really has none, as it does the metal SrVO₃, and VO₂, whose ions really pair.", "With a U, an order of the d orbitals can distort a crystal far more than it really does."], "caution": "Some of these results are doubtful; see the notes after them.", "values": {"formation_energy_eV_per_atom": -1.075, "energy_above_hull_meV_per_atom": 33, "band_gap_eV": 1.43, "gap_is_direct": false, "least_direct_gap_eV": 1.59, "density_g_per_cm3": 5.34, "volume_Å3_per_atom": 32.66, "magnetic_order": "ferromagnetic", "kind_of_order_is_decided_in_this_method": false, "net_moment_μB_per_formula_unit": 1.0, "formation_energy_with_spin_orbit_eV_per_atom": -1.036, "band_gap_with_spin_orbit_eV": 1.42, "dimensions_of_bonding": 3, "is_polar": false, "nearest_neighbours_Å": {"Ti–Br": 2.58, "In–Br": 3.16, "Tl–Br": 3.3}, "neighbours": {"Tl": "6 Br at 3.30 to 3.46 Å [2 more Br at 4.06 to 4.07 Å]", "In": "6 Br (2 at 3.16 and 4 at 3.17 Å)", "Ti": "6 Br (2 at 2.58, 2 at 2.59 and 2 at 2.61 Å) [TiBr₆ octahedron]", "Br1": "1 Ti at 2.58 Å, 1 In at 3.17 Å and 2 Tl at 3.35 and 3.39 Å", "Br2": "1 Ti at 2.61 Å, 1 In at 3.16 Å and 2 Tl at 3.30 and 3.37 Å", "Br3": "1 Ti at 2.59 Å, 1 In at 3.17 Å and 2 Tl at 3.34 and 3.46 Å"}, "lowest_mixture_of_other_formulas": [{"formula": "TlInBr3", "space_group": "P-3", "share_of_atoms": 0.5, "formation_energy_eV_per_atom": -0.956, "structure_is_by_analogy": true}, {"formula": "TiBr2", "space_group": "P-3m1", "share_of_atoms": 0.3, "formation_energy_eV_per_atom": -1.465, "structure_is_from": "the Materials Project"}, {"formula": "TlBr", "space_group": "Pm-3m", "share_of_atoms": 0.2, "formation_energy_eV_per_atom": -0.954, "structure_is_from": "the Materials Project"}], "energy_above_that_mixture_meV_per_atom": 33}, "structure": {"cell": {"a": 7.273, "b": 7.328, "c": 7.385, "alpha": 68.14, "beta": 68.19, "gamma": 68.27}, "sites": [["Tl", "2i", 0.2564, 0.2467, 0.2578], ["In", "1a", 0, 0, 0], ["Ti", "1h", 0.5, 0.5, 0.5], ["Br", "2i", 0.1743, 0.371, 0.6849], ["Br", "2i", 0.3081, 0.8243, 0.6328], ["Br", "2i", 0.3727, 0.6925, 0.1768]], "relaxed_in": "r²SCAN+U+rVV10 (U = 1.4 eV on Ti)", "before_relaxation": {"source": "a calculated one from the Alexandria database", "space_group": "R3", "cell": {"a": 7.959, "c": 19.904}, "sites": [["Tl", "3a", 0, 0, 0], ["Tl", "3a", 0, 0, 0.4878], ["In", "3a", 0, 0, 0.2093], ["Ti", "3a", 0, 0, 0.7006], ["Br", "9b", 0.0395, 0.4271, 0.4394], ["Br", "9b", 0.0929, 0.7088, 0.2876]]}}, "notes_on_the_results": {"notes": ["DFT reaches this structure both by itself and after a learned potential has taken the relaxation's first steps. No distortion of lower symmetry was looked for, except any that an order of spins or orbitals brings, so the crystal may be unstable against one.", "Another state ties with parallel spins, which are shown by convention.", "The crystal's relaxation began in space group R3 with 10 atoms in the primitive cell, and didn't keep that symmetry.", "Through its 6 Br, Tl shares a face with 1 Ti, edges with 3 Tl and 3 In, and corners with 3 Ti. Through its 6 Br, In shares edges with 6 Tl, and corners with 6 Ti. Through its 6 Br, Ti shares faces with 2 Tl, and corners with 6 Tl and 6 In.", "The magnetic order is undecided, since the lowest states are too close to rank with confidence. The spins lie 7.3 Å or more apart and hardly couple, so they would be paramagnetic at all but the lowest temperatures.", "The gap depends on the order: in r²SCAN+U+rVV10 and on the same k-points, another state, with opposed spins and no net moment, has a gap that is 0.18 eV wider.", "Occupations of the d shells' natural orbitals, out of 1 for each spin, with U = 1.4 eV on Ti: Ti, majority 0.99, 0.29, 0.26, 0.11, 0.10 and minority 0.24, 0.23, 0.09 × 2, 0.06.", "The electrons with a U may settle in several states, and this is the lowest that a search found in this cell. The orbitals with a U have less symmetry than the starting structure, and the atoms were free to follow.", "The band gap is indirect, from a point near k = (0.52, 0.56, 0.31) to the zone-boundary point k = (0, 0.5, 0). Both edges of the gap belong to the majority spin. The least direct gap within one spin lies at the zone-boundary point k = (0, 0.5, 0). Here k is in the reciprocal axes of the conventional cell."]}, "run_times": {"relaxation_and_ground_state": ["The learned potential PET-MAD, first guess at the structure, which DFT may not use (10 atoms): 12 s on 4 vCPUs (AMD EPYC).", "Our DFT code, r²SCAN+U+rVV10 single point, 2 runs (10 atoms, 3×3×3 k-mesh, spin-polarised): 1.9 to 2.4 min each on 4 vCPUs (Intel Xeon).", "Our DFT code, r²SCAN+U+rVV10 search for the lowest filling of the orbitals, 5 runs (10 atoms, spin-polarised, light settings): from 4.6 min to 12 min (both of those: 8 k-points) on 4 vCPUs (Intel Xeon), summing to 40 min.", "Our DFT code, r²SCAN+U+rVV10 single point, 9 runs (10 atoms): from 23 s (36 k-points, light settings) to 90 s (3×3×3 k-mesh, spin-polarised, light settings) on 4 vCPUs (Intel Xeon), summing to 8.2 min.", "Our DFT code, r²SCAN+U+rVV10 single point, 20 runs (spin-polarised): from 8 s (20 atoms, 16 k-points, light settings) to 50 s (10 atoms, 98 k-points, light settings) on 16 vCPUs, summing to 7.2 min.", "Our DFT code, r²SCAN+U+rVV10 relaxation, 9 runs (spin-polarised): from 13 s (10 atoms, 3×3×3 k-mesh, 2 steps) to 4.6 min (20 atoms, 18 k-points, 9 steps) on 16 vCPUs, summing to 19 min.", "Our DFT code, r²SCAN+U+rVV10 single point with band energies, 4 runs (10 atoms, spin-polarised): from 14 s (3×3×3 k-mesh, bands at 12 k-points) to 52 s (144 k-points, bands at 61 k-points) on 16 vCPUs, summing to 2.1 min.", "Our DFT code, r²SCAN+U+rVV10+SOC single point with band energies (10 atoms, 3×3×3 k-mesh, bands at 12 k-points): 30 s on 16 vCPUs (Intel Xeon).", "Together these used 11 vCPU-hours."]}}